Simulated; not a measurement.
{"material": "Pm-3n V₃Sb(110) on Pm-3m NiAl(110)", "family": "joints between two conductors", "design": {"substrate": "NiAl", "film": "V3Sb", "fit": 1}, "method": "One abrupt interface between two stoichiometric slabs in vacuum, at 0 K, with the film strained to the substrate. Indices are on the axes of each space group's standard setting. Each crystal was relaxed beforehand in r²SCAN+rVV10 in VASP. The learned potential PET-MAD ranked its faces and endings, and with D3 chose the arrangement, and but for magnetic metals and some other magnets set the film's thinning and inner displacements and each slab's far face, which DFT holds as they are. r²SCAN+rVV10 in our DFT code (PAW, 480 eV, dipole correction) relaxed up to 6 Å on each side of the interface, and the same atoms of each slab alone, for up to three pairs of endings. The values are those of the pair with the highest work of separation less the cost of its two cuts, which is the potential's less what the bare slabs gain in DFT.", "check_against_measurements": {"summary": "The works were compared with published values for 30 pairs. The 6 pairs of solid elements, whose values rest on estimated surface energies, were 0.27 J/m² off (root mean square), but the 24 of a metal on a carbide, nitride or boride, mostly measured as liquid drops and then raised by 28% (the median by which the solid metals' calculated surface energies exceed their liquids' measured surface tensions), were 1.3 J/m² too high on average, and their differences hardly beat predicting none (1.15 against 1.26 J/m²). The work functions of 41 faces, nearly all of elements, were 0.31 eV off, and 0.11 eV too low on average. Works between other compounds, and the distance, are unchecked. About a fifth of the library was added after this comparison: most of its magnets, ordered alloys and semimetals, every crystal of over 24 atoms, and those with Pr, Nd or a noble gas.", "properties": {"work of separation": {"bar": "missed, with an error in a change of 1.18 J/m², against a bar of 0.45 and 1.44 for predicting no change", "least_change_taken_as_resolved": "1.45 J/m²"}, "contact potential": {"bar": "missed, with an error in a change of 0.41 eV, against a bar of 0.30 and 0.82 for predicting no change", "least_change_taken_as_resolved": "0.45 eV"}}}, "warnings": ["Nothing tests how far the two crystals would react in time, or whether this interface could be grown. Other faces, endings or oxygen contents can give very different values."], "caution": "Some of these results are doubtful; see the notes after them.", "substrate": {"formula": "NiAl", "space_group": "Pm-3m", "lattice_lengths_A": [2.857, 2.857, 2.857], "face": "(110)", "cells_in_the_ending": 1, "outer_planes_before_relaxing": "NiAl, NiAl at 2.0 Å", "on_the_relaxed_bare_face": "each element's outermost atom lies at a depth of 0.0 Å for Al and 0.2 Å for Ni", "bare_work_function_eV": 4.92}, "film": {"formula": "V3Sb", "space_group": "Pm-3n", "lattice_lengths_A": [4.899, 4.899, 4.899], "face": "(110)", "cells_in_the_ending": 1, "outer_planes_before_relaxing": "V₂, V₂ at 0.9 Å, V₂ at 1.7 Å, Sb₂ at 2.6 Å", "on_the_relaxed_bare_face": "each element's outermost atom lies at a depth of 0.0 Å for V and 2.5 Å for Sb", "note": "The lattice lengths are the unstrained crystal's, and the bare levels the strained film's.", "bare_work_function_eV": 3.86}, "fit": "1 cell of V₃Sb(110) on 3 of NiAl(110), with [001] along [1-11], in 34.6 Å² and 68 atoms; the film is strained by +1.0% and +1.0% in the plane and −0.6% along its normal", "values": {"work_of_separation_J_per_m2": 4.26, "shortest_distance_across_A": 2.5, "contact_potential_eV": -1.06}, "standard_errors": {}, "definitions": {"work_of_separation_J_per_m2": "The energy to part the interface into two relaxed slabs, with the film still strained.", "shortest_distance_across_A": "The shortest distance between an atom of the substrate and one of the film.", "contact_potential_eV": "The film's work function less the substrate's, on the bare faces that join."}, "search": ["the learned potential PET-MAD, with D3's dispersion, relaxed 30 placings of 3 pairs of endings, and has a work of separation of 4.68 J/m² for this one", "NiAl ends, before relaxing and in one cell of its face, in NiAl, NiAl at 2.0 Å", "V₃Sb ends, before relaxing and in one cell of its face, in V₂, V₂ at 0.9 Å, V₂ at 1.7 Å, Sb₂ at 2.6 Å"], "other_endings": [], "bonding": "shortest distance across 2.50 Å (V–Ni, the film's atom first); contacts within 1.17 times their covalent radii and 0.7 Å of both atoms' shortest: V–Ni 40.4 per nm² at 2.50–2.80 Å, V–Al 23.1 per nm² at 2.54–2.92 Å", "structure": {"cell_A": [[2.857, 4.041, 0.0], [-5.714, 4.041, 0.0], [0.0, 0.0, 38.4]], "symbols": "Ni Al Ni Al Ni Al Ni Al Ni Al Ni Al Ni Al Ni Al Ni Al Ni Al Ni Al Ni Al Ni Al Ni Al Ni Al Ni Al Ni Al Ni Al Sb Sb V V V V V V Sb Sb V V V V V V Sb Sb V V V V V V Sb Sb V V V V V V", "substrate_atoms": 36, "positions_from_the_learned_potential_A": [[-2.86, 6.06, 6.98], [-1.43, 4.04, 6.84], [-2.86, 4.04, 8.96], [-1.43, 6.06, 8.9], [-2.86, 6.06, 10.92], [-1.43, 4.04, 10.93], [-2.85, 4.02, 12.94], [-1.44, 6.05, 12.92], [-2.86, 6.06, 14.95], [-1.5, 4.03, 14.98], [-2.19, 4.04, 18.08], [-1.52, 6.41, 17.07], [0.0, 2.02, 6.98], [-4.29, 4.04, 6.84], [2.86, 4.04, 8.96], [1.43, 2.02, 8.9], [0.0, 2.02, 10.92], [-4.29, 4.04, 10.93], [-0.01, 0.02, 12.94], [-4.27, 6.07, 12.92], [0.12, 2.06, 14.94], [-4.29, 4.04, 14.89], [2.19, 4.05, 18.08], [-4.19, 5.71, 17.07], [-2.86, 2.02, 6.98], [1.43, 4.04, 6.84], [-0.0, 4.04, 8.96], [-1.43, 2.02, 8.9], [0.0, 6.06, 10.92], [1.43, 4.04, 10.93], [0.0, 4.04, 12.94], [-1.43, 2.02, 12.97], [-0.12, 6.03, 14.93], [1.5, 4.06, 14.99], [-0.0, 4.04, 16.81], [-1.43, 2.02, 16.79], [-2.14, 4.04, 31.56], [2.13, 4.05, 31.56], [-1.41, 6.55, 30.67], [-4.31, 5.58, 30.67], [-0.01, 4.04, 29.78], [-1.43, 2.02, 29.78], [-2.81, 7.55, 29.0], [-2.91, 4.58, 29.0], [0.71, 2.02, 28.1], [-0.72, 6.06, 28.1], [1.41, 4.56, 27.29], [-1.42, 3.53, 27.29], [-2.86, 6.06, 26.41], [-4.29, 4.04, 26.41], [0.0, 5.55, 25.54], [-0.0, 2.53, 25.54], [-2.14, 4.04, 24.69], [2.14, 4.04, 24.69], [-1.44, 6.57, 23.87], [-4.28, 5.55, 23.87], [-0.0, 4.04, 22.99], [-1.43, 2.03, 23.0], [-2.86, 7.57, 22.12], [-2.85, 4.55, 22.12], [0.74, 1.99, 21.3], [-0.74, 6.09, 21.3], [1.4, 4.55, 20.42], [-1.41, 3.53, 20.42], [-2.86, 6.07, 19.5], [-4.29, 4.04, 19.45], [0.02, 5.46, 18.85], [-0.03, 2.63, 18.84]], "relaxed_positions_A": [[-2.86, 6.06, 6.98], [-1.43, 4.04, 6.84], [-2.86, 4.04, 8.96], [-1.43, 6.06, 8.9], [-2.86, 6.06, 10.92], [-1.43, 4.04, 10.93], [-2.84, 4.03, 12.97], [-1.44, 6.06, 12.93], [-2.86, 6.06, 14.96], [-1.51, 4.03, 15.03], [-2.18, 4.01, 18.1], [-1.52, 6.41, 17.1], [0.0, 2.02, 6.98], [-4.29, 4.04, 6.84], [2.86, 4.04, 8.96], [1.43, 2.02, 8.9], [0.0, 2.02, 10.92], [-4.29, 4.04, 10.93], [-0.01, 0.01, 12.97], [-4.28, 6.06, 12.93], [0.1, 2.08, 14.94], [-4.29, 4.04, 14.93], [2.18, 4.07, 18.1], [-4.19, 5.71, 17.1], [-2.86, 2.02, 6.98], [1.43, 4.04, 6.84], [-0.0, 4.04, 8.96], [-1.43, 2.02, 8.9], [0.0, 6.06, 10.92], [1.43, 4.04, 10.93], [-0.0, 4.04, 12.99], [-1.43, 2.02, 12.97], [-0.1, 6.0, 14.94], [1.51, 4.06, 15.03], [-0.0, 4.04, 16.86], [-1.43, 2.02, 16.84], [-2.14, 4.04, 31.66], [2.13, 4.05, 31.66], [-1.41, 6.55, 30.77], [-4.31, 5.58, 30.77], [-0.01, 4.04, 29.89], [-1.43, 2.02, 29.89], [-2.81, 7.55, 29.11], [-2.91, 4.58, 29.1], [0.71, 2.02, 28.21], [-0.72, 6.06, 28.21], [1.41, 4.56, 27.39], [-1.42, 3.53, 27.39], [-2.86, 6.06, 26.51], [-4.29, 4.04, 26.51], [0.0, 5.55, 25.64], [-0.0, 2.53, 25.64], [-2.14, 4.04, 24.79], [2.14, 4.04, 24.79], [-1.45, 6.58, 23.93], [-4.27, 5.55, 23.93], [-0.0, 4.04, 23.07], [-1.43, 2.02, 23.08], [-2.88, 7.57, 22.21], [-2.84, 4.55, 22.21], [0.73, 1.99, 21.38], [-0.74, 6.09, 21.38], [1.4, 4.54, 20.47], [-1.41, 3.54, 20.47], [-2.86, 6.06, 19.54], [-4.29, 4.04, 19.49], [-0.02, 5.46, 18.91], [0.02, 2.62, 18.91]], "largest_force_eV_per_A": 0.031}, "notes_on_the_results": {"warnings": ["The joined cell has rearranged, moving an atom of Ni in NiAl by 1.3 Å, and another search could end elsewhere."]}, "run_times": ["structure search with the learned potential PET-MAD and D3 (68 atoms): 201 s on 16 vCPUs (AMD EPYC).", "r²SCAN+rVV10 relaxation of a slab in our DFT code, 3 runs (32 to 68 atoms): 26 to 102 s each on 16 vCPUs (AMD EPYC).", "r²SCAN+rVV10 single point of a slab in our DFT code, 3 runs (32 to 68 atoms): 27 to 139 s each on 16 vCPUs (AMD EPYC)."]}